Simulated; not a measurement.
{"formula": "Cu3NbSe3S", "space_group": "R3m", "property": "Raman spectrum", "method": {"name": "harmonic modes at Γ, from force constants, Born charges and Raman tensors by perturbation theory in r²SCAN, with Placzek's formula for a powder's areas at 532 nm and 300 K, off resonance", "program": "The DFT code, with our own scripts for the modes, their symmetries and their areas", "known_error": "In our tests on 40 insulators, half of 110 measured Raman lines were met within 1.4%, and nine in ten within 7%; the line of largest area was the one that is measured strongest in 8 of 10 crystals (whose spectra we took from memory), and no efficiency was set against a measured one."}, "notes": ["Strongest means of largest area. Widths aren't calculated, and a narrow line may stand taller.", "Only a few kinds of bond are examined in naming a mode's motion, so it may also stretch others.", "Copper's filled 3d levels lie too high in r²SCAN, which often makes the gap far too narrow, so the electrons' response may be several times too large.", "Stability away from Γ wasn't calculated.", "The remaining notes are on the crystal's structure and ground state.", "r²SCAN puts Cu's and Ag's filled d levels too high, so such a compound's gap is typically 0.6 to 1.1 eV too narrow, and can close."], "caution": "Some of these results are doubtful; see the notes after them.", "values": {"lines_allowed_by_symmetry": 12, "strongest_line_cm-1": 265, "strongest_line_percent_of_area": 43, "strongest_line_efficiency_1e-9_per_cm_per_sr": 2400, "total_efficiency_1e-9_per_cm_per_sr": 5500, "lines": [{"frequency_cm-1": 81, "symmetry": "E", "area_percent_of_strongest": "<1", "kinetic_energy_and_motion": "Cu 72%, Se 23%"}, {"frequency_cm-1": 130, "symmetry": "E", "area_percent_of_strongest": 23, "kinetic_energy_and_motion": "Cu 71%, Nb 19%"}, {"frequency_cm-1": 136, "symmetry": "A1", "area_percent_of_strongest": 13, "kinetic_energy_and_motion": "Cu 72%, Nb 23%"}, {"frequency_cm-1": 150, "symmetry": "E", "area_percent_of_strongest": 13, "kinetic_energy_and_motion": "Se 60%, Cu 31%"}, {"frequency_cm-1": 159, "symmetry": "A1", "area_percent_of_strongest": 10, "kinetic_energy_and_motion": "Se 56%, Cu 17%, Nb 17%"}, {"frequency_cm-1": 163, "symmetry": "E", "area_percent_of_strongest": 20, "kinetic_energy_and_motion": "Se 74%, Cu 25%"}, {"frequency_cm-1": 178, "symmetry": "A1", "area_percent_of_strongest": 3, "kinetic_energy_and_motion": "Cu 72%, Se 25%"}, {"frequency_cm-1": 179, "symmetry": "E", "area_percent_of_strongest": 18, "kinetic_energy_and_motion": "Se 50%, Cu 48%"}, {"frequency_cm-1": 260, "symmetry": "E", "area_percent_of_strongest": 14, "kinetic_energy_and_motion": "S 84%; stretches Cu–S"}, {"frequency_cm-1": 265, "symmetry": "A1", "area_percent_of_strongest": 100, "kinetic_energy_and_motion": "Se 73%, Nb 15%"}, {"frequency_cm-1": 322, "symmetry": "E", "area_percent_of_strongest": 1, "kinetic_energy_and_motion": "Nb 56%, Se 37%"}, {"frequency_cm-1": 416, "symmetry": "A1", "area_percent_of_strongest": 16, "kinetic_energy_and_motion": "S 72%, Nb 26%; stretches Nb–S"}], "optical_modes_by_where_symmetry_allows_them": {"Raman and infrared": "5A1 + 7E", "neither Raman nor infrared": "2A2"}, "mean_electronic_permittivity": 6.76}, "structure": {"cell": {"a": 7.883, "c": 9.884}, "sites": [["Cu", "9b", 0.1635, 0.8365, 0], ["Nb", "3a", 0, 0, 0.1702], ["Se", "9b", 0.1693, 0.8307, 0.2502], ["S", "3a", 0, 0, 0.9359]], "relaxed_in": "r²SCAN", "starting_structure": "a calculated one from the Open Quantum Materials Database"}, "ground_state": {"method": "r²SCAN", "program": "dft", "energy_above_hull_meV_per_atom": 0, "magnetic_order": "none"}, "notes_on_the_results": {"notes": ["In the vibration at 265 cm⁻¹, with the largest move of an atom taken as 0.1 Å, the first-order changes of length include +0.02 Å for Nb–S (2.32 Å long), +0.12 Å for Nb–Se (2.44 Å long) and +0.04 Å for Cu–Se (2.46 to 2.47 Å long).", "With a least direct gap of only 2.03 eV in r²SCAN, the Raman strengths are rough, and in our test a gap of 1.2 eV gave ZnO the wrong strongest line. They grow fast as a gap narrows, so any error in the gap shows in them, and a laser of 2.33 eV that is near the real gap, or above it, gives other strengths, by resonance.", "Polar modes are given at their transverse frequencies, with only the Raman area that is scattered within about 15 cm⁻¹ of those. Their longitudinal and oblique waves scatter at other frequencies, up to 423 cm⁻¹, and are left out of the lines, the total and the shares."]}, "run_times": {"this_property": ["r²SCAN DFPT Γ-point phonons, permittivity and Born charges with their ground state (8 atoms, 108 k-points, further k-points of its own for the field's response): 30 s on 16 vCPUs (AMD EPYC).", "r²SCAN DFPT Raman tensors and χ⁽²⁾ with their ground state (8 atoms, 4×4×4 k-mesh, 6×6×6 k-mesh for the density and further k-points of its own for the field's response): 95 s on 16 vCPUs (Intel Xeon).", "Together these used 33 vCPU-minutes."]}}